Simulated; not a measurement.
{"material": "CrGe on 3C-SiC(001)", "family": "contacts to silicon carbide", "design": {"semiconductor": "3C-SiC", "face": "(001)", "contact": "CrGe"}, "method": "Our DFT code. The contact is strained by up to 7% to fit the semiconductor's face, in up to eight orientations. For each, the learned potential PET-MAD searches where the two crystals end and how their outer atoms lie. Cells are ranked by its interface energy plus its energy for straining 1 nm of the contact. The lowest four, of those within 0.4 J/m² of the lowest, are relaxed in r²SCAN with PAW at 480 eV. Each alternates semiconductor and contact, with no vacuum and two interfaces, which are searched separately. Unless the face is polar, its barrier is the mean of the two. The electrostatic potential in the semiconductor's middle places the bulk's HSE06 band edges against r²SCAN's Fermi level, and the result is the mean over the cells. A cell's k-mesh is shifted to leave out the zone's centre and its other high-symmetry points, so that r²SCAN's narrow gap holds the Fermi level back less. VASP supplied the edges' small steps from the k-mesh to the true extrema, and the valence edge's rise by spin–orbit coupling.", "check_against_measurements": {"summary": "This method failed its comparison with measurements on such contacts. Against 8 published barriers of cleanly laid or reacted contacts on bare 6H-SiC, it was 0.39 eV off (root mean square), and 0.18 eV too high on average. Seven more, on oxygen-covered 3C-SiC, were 0.71 eV too low. Over all 15, the difference between two contacts was 0.51 eV off, which is worse than the 0.41 eV of predicting none, and had the right sign in only 12 of 23 pairs that differ by 0.2 eV or more. Most compounds, and interface energies, are unchecked. The calculated gaps are 0.11 to 0.14 eV under the measured ones in Hara's thesis (Kyoto University). So these values are this method's, and aren't known to be a real contact's.", "properties": {}}, "no_result": "2 of its 2 cells gave no result, as their electrons didn't reach self-consistency, their distances or energies were impossible, or their runs were lost.", "run_times": ["structure search with the learned potential PET-MAD, 2 runs (141 to 142 atoms): 905 to 1,026 s each on 16 vCPUs (AMD EPYC).", "r²SCAN relaxation in our DFT code, 2 runs (141 to 142 atoms): 6,139 to 18,504 s each on 16 vCPUs (AMD EPYC, Intel Xeon).", "a step, with no result, 2 runs: 7,976 to 13,476 s each on 16 vCPUs (AMD EPYC, Intel Xeon)."]}